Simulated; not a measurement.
{"formula": "Ba2Cu3Zn", "space_group": "Fmmm", "property": "optical response and colour of a metal", "method": {"name": "r²SCAN", "program": "dft", "known_error": "In our tests on 21 metals, its reflectance near 633 nm missed the measured one by 4 percentage points in the median, but by 19 to 28 in copper, TiN and AuAl₂, and in an earlier test by 38 in VN."}, "notes": ["The spectrum is that of independent particles, without local fields or spin–orbit coupling. The free electrons' damping isn't calculated, but taken as 0.1 eV. The transitions between bands are smeared by 0.1 eV, and their lifetimes, which would smooth peaks and dips, are left out.", "A reflectance is a flat surface's at normal incidence, and the colour is that of its mirror reflection in daylight. They and ε are means over polarisations. The film is free-standing and has that mean ε, and the sunlight is AM1.5G. The sphere is far smaller than the wavelength, and a value for a range is a mean over photon energy.", "r²SCAN puts the filled d bands of Cu too high, so any transitions from them begin too low, in a true metal by some tenths of an eV.", "The lowest plasmon is taken as the first energy at which ε₁ rises through zero with an ε₂ under 2, or under 5 if that zero is sharp. The strongest peak of energy loss can lie far higher."], "values": {"unscreened_plasma_energy_of_free_electrons_eV": 4.13, "least_unscreened_plasma_energy_over_polarisations_eV": 3.31, "polarisation_of_plasmon_and_onset": "along c", "lowest_plasmon_eV": 6.5, "interband_onset_eV": null, "reflectance_percent": {"450 nm": 48, "550 nm": 56, "633 nm": 60, "650 nm": 61}, "permittivity_at_633_nm": {"ε1": -8.3, "ε2": 12}, "interband_ε2": {"0.5 eV": 30, "0.75 eV": 27, "1 eV": 29, "1.25 eV": 25, "1.5 eV": 21, "2 eV": 12, "3 eV": 6.9, "5 eV": 2.7}, "plasmonic_quality_−ε1/ε2_at_633_nm": 0.68, "colour_CIELAB": {"L*": 80, "a*": 1, "b*": 8, "C*": 8}, "sunlight_absorbed_by_an_opaque_piece_percent": 39, "daylight_through_a_10_nm_film_percent": 39, "width_of_hyperbolic_range_eV": 0.0, "absorption_of_a_small_sphere_in_water_um2_per_um3": {"400 to 700 nm": 27, "700 to 1350 nm": 6.7}, "mean_interband_ε2_from_800_to_2500_nm": 26}, "structure": {"cell": {"a": 8.82, "b": 9.116, "c": 15.217}, "sites": [["Ba", "8f", 0.25, 0.25, 0.25], ["Ba", "8h", 0, 0.247, 0], ["Cu", "8i", 0, 0, 0.1647], ["Cu", "16n", 0.2479, 0, 0.0826], ["Zn", "8i", 0, 0, 0.3341]], "relaxed_in": "r²SCAN", "starting_structure": "a calculated one from the Alexandria database"}, "ground_state": {"method": "r²SCAN", "program": "dft", "energy_above_hull_meV_per_atom": 66, "magnetic_order": "none"}, "notes_on_the_results": {"notes": ["The free electrons' plasma energy is 4.13 eV (4.4 along a, 3.3 along b and 4.5 along c). The plasmon is given for light polarised along c, where the crystal conducts best. With the transitions between bands, the lowest plasmon lies at 6.50 eV, where that polarisation's ε₁ rises through zero and ε₂, with the free electrons' part, is 1.4. By axis, the lowest plasmons are: 6.54 eV along a, 7.46 eV (a zero at 2.53 eV is too damped) along b and 6.50 eV along c.", "For light polarised along c, the ε₂ of the transitions between bands is already over 1 at 0.3 eV, the lowest energy that is looked at, so no onset is given. A clear window, in which it stays under 1 just above the plasmon, is looked for only where the plasmon lies under 5 eV.", "At 633 nm, by axis, ε is −11 + 14i along a, −2.6 + 8.0i along b and −11 + 15i along c. Depending on the polarisation, it reflects 67% along a, 47% along b and 67% along c, a contrast of 21 points by the unrounded values.", "Between 0.5 and 5 eV, a small sphere of it in water absorbs with its most prominent peak at 4.92 eV, where its cross-section for each volume is 155 μm² per μm³ and ε is −2.4 + 2.0i for the polarisation that absorbs most. The sphere's plasmon needs ε₁ near −3.5 and a small ε₂.", "From 2.54 eV to 4.05 eV, ε₁ is negative for one polarisation and positive for another, and that is the widest of several such stretches. But to count as hyperbolic it has to be larger in size than ε₂ in both, and no such range is 0.05 eV wide. Within that stretch it comes nearest at 3.84 eV, where ε is −4.5 + 4.8i along a, 1.7 + 6.5i along b and −4.8 + 5.1i along c."]}, "run_times": {"this_property": ["r²SCAN single point with independent-particle optics (12 atoms, 200 k-points, 100-point k-mesh for the optics, 196 bands, k·p interpolation between the k-points): 4.0 min on 4 vCPUs (Intel Xeon)."]}}